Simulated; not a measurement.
{"formula": "Ca2Cu7Zn", "space_group": "P-4m2", "property": "Bader charges", "method": {"name": "r²SCAN, with Bader's analysis of the density", "program": "our DFT code", "known_error": "In our tests on over 100 crystals, our DFT code's and VASP's mean charges of an element differed by 0.01 e in the median, and by about 0.3 e at most, in perchlorates, where our DFT code's match a calculation with all the electrons."}, "notes": ["Sites are numbered by element in the order of the structure's list, and are given only where an element's atoms differ by 0.05 e or more.", "A Bader charge is not an oxidation state: in a salt it's usually smaller, and in an alloy it also counts how the atoms share the space.", "Our own script averages the atoms' charges, and gives any maximum of the density on a bond between two like atoms of a non-metal or metalloid to those atoms.", "Electrons between the atoms, as in an electride, count as an atom's unless the density has a maximum there."], "structure": {"cell": {"a": 4.021, "c": 10.118}, "sites": [["Ca", "2g", 0, 0.5, 0.2438], ["Cu", "1a", 0, 0, 0], ["Cu", "1b", 0.5, 0.5, 0], ["Cu", "1c", 0.5, 0.5, 0.5], ["Cu", "2g", 0, 0.5, 0.6355], ["Cu", "2g", 0, 0.5, 0.869], ["Zn", "1d", 0, 0, 0.5]], "relaxed_in": "r²SCAN", "starting_structure": "a calculated one from the Alexandria database"}, "values": {"mean_charges_e": {"Ca": 1.42, "Cu": -0.4, "Zn": -0.04}, "charges_of_unlike_sites_e": {"Cu1": -0.26, "Cu2": -0.26, "Cu3": -0.28, "Cu4": -0.53, "Cu5": -0.46}, "mean_basin_volumes_Å3": {"Ca": 13.6, "Cu": 17.1, "Zn": 16.5}}, "ground_state": {"method": "r²SCAN", "program": "our DFT code", "energy_above_hull_meV_per_atom": 102, "magnetic_order": "none"}, "run_times": {"this_property": ["Our DFT code, r²SCAN single point with Bader charges (10 atoms, 588 k-points): 37 s on 4 vCPUs (AMD EPYC)."]}}